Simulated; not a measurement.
{"formula": "Sr2YTaO6", "space_group": "P2_1/c", "property": "Seebeck coefficient against doping and temperature", "of": {"carriers": "electrons"}, "method": {"name": "Boltzmann equation at a constant relaxation time, on HSE06's bands with spin–orbit coupling, as our own script fitted them to its levels and r²SCAN's", "program": "The DFT code and BoltzTraP2 26.3.1", "known_error": "In our only tests with gaps over 1 eV in r²SCAN, on three oxides and TiCoSb, whose gaps reach 2.2 eV, it fell short of all 14 measured coefficients, typically by a third. Our checks add no k-points between the lines that a note describes, so a value can occasionally be off by several times what they show, above all where many bands cross near an edge, as in a supercell."}, "notes": ["Each mass is that of one parabolic band with as many electrons and the same conductivity or Seebeck coefficient.", "The values without an axis are for grains of all orientations side by side. In so low a symmetry the axes are the conductivity's principal ones, which are found anew at each doping and temperature.", "While one sign of carrier conducts, the coefficient depends on how the relaxation time changes with energy, and not on its length. The second set of values has scattering in proportion to the density of states, which in doped crystals missed measurements by more, nearly always falling short, and sometimes had the wrong sign.", "Doping only moves the Fermi level in the static crystal's bands, which is crude at 10²¹ per cm³. Phonon drag and polarons are left out, and whether the crystal can be so doped or so heated isn't calculated.", "The remaining notes are on the crystal's structure and ground state.", "In a wide-gap oxide of Ti, V, Nb, Ta, Mo or W, the gap in r²SCAN is typically 0 to 15% below the measured edge of absorption, by our tests."], "values": {"net_doping_per_cm3": [1e+18, 1e+19, 1e+20, 1e+21], "seebeck_coefficient_microvolt_per_K": {"300 K": [-473, -280, -132, -79], "600 K": [-628, -432, -256, -130], "900 K": [-720, -522, -332, -166]}, "seebeck_coefficient_with_scattering_by_density_of_states_microvolt_per_K": {"300 K": [-405, -212, -53, -30], "600 K": [-509, -312, -133, -59], "900 K": [-590, -392, -206, -90]}, "seebeck_coefficient_by_axis_microvolt_per_K": {"best conducting": {"300 K": [-476, -283, -132, -75], "600 K": [-625, -429, -252, -133], "900 K": [-714, -516, -325, -170]}, "second": {"300 K": [-470, -277, -131, -81], "600 K": [-629, -433, -258, -125], "900 K": [-723, -525, -335, -161]}, "third": {"300 K": [-473, -280, -134, -81], "600 K": [-631, -436, -260, -132], "900 K": [-723, -526, -335, -169]}}, "conductivity_over_relaxation_time_1e18_per_ohm_m_s": {"300 K": [0.033, 0.32, 3.0, 26], "600 K": [0.029, 0.29, 2.8, 25], "900 K": [0.026, 0.26, 2.6, 24]}, "conductivity_over_relaxation_time_by_axis_1e18_per_ohm_m_s": {"best conducting": {"300 K": [0.035, 0.35, 3.2, 27], "600 K": [0.031, 0.31, 3.0, 26], "900 K": [0.028, 0.28, 2.7, 26]}, "second": {"300 K": [0.034, 0.34, 3.0, 27], "600 K": [0.03, 0.29, 2.8, 26], "900 K": [0.027, 0.27, 2.7, 25]}, "third": {"300 K": [0.029, 0.29, 2.6, 24], "600 K": [0.026, 0.26, 2.5, 23], "900 K": [0.024, 0.24, 2.4, 23]}}, "fermi_level_above_the_conduction_band_bottom_eV": {"300 K": [-0.07, -0.01, 0.08, 0.24], "600 K": [-0.22, -0.1, 0.03, 0.22], "900 K": [-0.4, -0.22, -0.04, 0.19]}, "conductivity_mass_in_electron_masses": {"300 K": [0.86, 0.87, 0.95, 1.1], "600 K": [0.98, 0.99, 1.0, 1.1], "900 K": [1.1, 1.1, 1.1, 1.2]}, "seebeck_mass_in_electron_masses": {"300 K": [0.85, 0.87, 1.1, 2.7], "600 K": [1.4, 1.4, 1.7, 2.5], "900 K": [1.9, 1.9, 2.0, 2.4]}, "highest_power_factor_over_relaxation_time_1e10_W_per_m_K2_s": {"300 K": 16, "600 K": 43, "900 K": 68}, "doping_at_that_power_factor_per_cm3": {"300 K": 1e+21, "600 K": 1e+21, "900 K": 1e+21}, "seebeck_coefficient_at_that_power_factor_microvolt_per_K": {"300 K": -79, "600 K": -130, "900 K": -166}, "with_a_coefficient_of_at_least_100_microvolt_per_K": {"highest_power_factor_over_relaxation_time_1e10_W_per_m_K2_s": {"300 K": 10}, "doping_at_that_power_factor_per_cm3": {"300 K": 4e+20}, "seebeck_coefficient_at_that_power_factor_microvolt_per_K": {"300 K": -100}}, "gap_of_these_bands_eV": 5.45}, "structure": {"cell": {"a": 5.808, "b": 5.883, "c": 10.069, "beta": 125.03}, "sites": [["Sr", "4e", 0.258, 0.0362, 0.7497], ["Y", "2a", 0, 0, 0], ["Ta", "2d", 0.5, 0, 0.5], ["O", "4e", 0.1848, 0.0237, 0.2655], ["O", "4e", 0.2678, 0.6973, 0.041], ["O", "4e", 0.3502, 0.226, 0.0447]], "relaxed_in": "r²SCAN", "starting_structure": "a measured one from the Crystallography Open Database"}, "ground_state": {"method": "r²SCAN", "program": "dft", "energy_above_hull_meV_per_atom": 0, "magnetic_order": "none"}, "notes_on_the_results": {"notes": ["The bands are r²SCAN's, corrected by a fit to HSE06's own levels at 38 k-points. Near the edges the fit misses a point that is left out of it by about 4 meV, on average.", "The bands have a gap of 5.45 eV, against a gap of 4.38 eV in r²SCAN with spin–orbit coupling.", "Within 0.3 eV of their bottom, the conduction bands have minima at Γ (one valley), at Γ (one valley, 0.12 eV higher) and at the zone-boundary point k = (0.5, 0.5, −0.5) (one valley, 0.26 eV higher). Here k is in the reciprocal axes of the conventional cell. Valleys with a barrier of under 15 meV between them count as one. Where two bands cross, the interpolation can make the crossing look like a valley.", "The sums count the calculated bands' states within 1.2 eV of the band edges, with BoltzTraP2's limit on the Fermi function's argument (fd._FD_XMAX) set to 60. For the second set, our script finds the mean squared velocity at each energy in bins of 0.005 meV, on up to eight randomly shifted k-meshes.", "BoltzTraP2 interpolated the bands from 672 k-points that symmetry leaves distinct, and misses further points near the edges by about 2 meV. The crystal's lattice planes lie up to 8.2 Å apart, so each k-point near a band edge was put on a line of 12 across the zone, at right angles to those planes. As a check, the sums were repeated with lines of half as many, and with a Fourier series that is smoother from one line to the next, each time with other random shifts. That changes the given tables of Seebeck coefficients and conductivities by 1% or less, with a coefficient's size taken as at least 86 μV/K and at most 500.", "The highest power factor is sought among the dopings of 10¹⁷ to 10²¹ per cm³ that give the coefficient the carriers' own sign, and leave the Fermi level within 0.5 eV of the gap. At 300, 600 and 900 K it is still rising at one of those limits. At 300 K its coefficient is under 100 μV/K in size, so the carriers' own conduction of heat would leave a poor thermoelectric."]}, "run_times": {"this_property": ["r²SCAN+SOC single point with band energies, 12 runs (20 atoms, 36 k-points): from 14 s (bands at 5 k-points) to 96 s (bands at 87 k-points) on 16 vCPUs, summing to 11 min.", "Gaussian-process model of a hybrid's correction to the bands, 3 runs: 2 to 3 s each on 4 vCPUs (AMD EPYC), summing to 7 s.", "HSE06+SOC single point with band energies, 3 runs (20 atoms, 18 k-points, light settings): from 93 s (bands at 9 k-points) to 1.9 min (bands at 12 k-points) on 32 vCPUs (AMD EPYC), summing to 5.3 min.", "BoltzTraP2, band interpolation and Boltzmann transport, 3 runs (20 atoms, 23 bands): from 48 s (672 irreducible k-points) to 55 s (351 irreducible k-points) on 4 vCPUs (Intel Xeon), summing to 2.6 min.", "BoltzTraP2, band interpolation and search for valleys (20 atoms, 23 bands, 244 irreducible k-points): 5 s on 4 vCPUs (Intel Xeon).", "Together these used 5.9 vCPU-hours."]}}